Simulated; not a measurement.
{"formula": "Ca2Mg5Pt3", "space_group": "Cmc2_1", "property": "orbital make-up of the electronic states", "method": {"name": "r²SCAN, with Löwdin's projections of the states", "program": "our DFT code", "known_error": "In our tests on 61 crystals, our DFT code and VASP agreed within 0.05 eV on a centre and 1 point on a share nine times in ten, but another choice of orbitals often changes a share by 10 to 60% of itself, and typically moves a centre by 0.1 eV, or by 0.3 for an early metal's d and 0.7 for a metal's p."}, "notes": ["Our DFT code projects the states on free atoms' orbitals, made orthogonal by Löwdin's method, and our own script averages over energy, so counts and shares are approximate.", "A shell's centre is the mean energy of the middle 80% of its filled states, over all its element's atoms, and its marks are the means around their 10% and 90% points. Its count includes its share of the bonds, so a formally empty shell has one too.", "Energies are from the Fermi level, and states are counted down to −12 eV. A shell may have gaps between its marks, so its centre is a mean and needn't be a level. Weight in a distant band can pull a mark far out, and the centre too.", "Densities of states are of both spins, and are converged to about 5%, except beside narrow peaks and in dips. Those at the Fermi level are averaged over about 0.1 eV, so beside a steep edge they take in its tail.", "The empty d shell of Ca is projected on for the shares, and not for the counts.", "The d shell of Ca is wide enough to take in part of the neighbours' states, so its weight at the Fermi level can be too high.", "These states are calculated without spin–orbit coupling, which would split Pt 5d."], "caution": "Some of these results are doubtful; see the notes after them.", "values": {"filled_shells": {"Pt 5d": {"electrons_per_atom": 9.6, "centre_eV": -3.21, "lower_mark_eV": -3.9, "upper_mark_eV": -2.6}}, "states_at_the_fermi_level_per_eV_per_atom": 0.42, "mean_states_per_eV_per_atom_in_ranges_from_the_fermi_level": {"−1.5 to 0 eV": 0.32, "−0.3 to 0 eV": 0.38, "0 to 0.3 eV": 0.41, "0 to 1.5 eV": 0.47}, "shares_at_the_fermi_level_percent": {"Ca 3d": 21, "Pt 5d": 10, "the rest": 70}, "states_at_the_fermi_level_per_eV_per_atom_of_its_element": {"Ca 3d": 0.43, "Pt 5d": 0.14}}, "structure": {"cell": {"a": 4.324, "b": 26.537, "c": 7.306}, "sites": [["Ca", "4a", 0, 0.026, 0], ["Ca", "4a", 0, 0.3243, 0.0817], ["Mg", "4a", 0, 0.0947, 0.3875], ["Mg", "4a", 0, 0.2078, 0.8799], ["Mg", "4a", 0, 0.2114, 0.2744], ["Mg", "4a", 0, 0.371, 0.543], ["Mg", "4a", 0, 0.4448, 0.1672], ["Pt", "4a", 0, 0.1124, 0.7557], ["Pt", "4a", 0, 0.2665, 0.5772], ["Pt", "4a", 0, 0.4559, 0.7873]], "relaxed_in": "r²SCAN", "starting_structure": "a calculated one from the Alexandria database"}, "ground_state": {"method": "r²SCAN", "program": "our DFT code", "energy_above_hull_meV_per_atom": 41, "magnetic_order": "none"}, "notes_on_the_results": {"notes": ["Within 1.5 eV of the Fermi level the density of states, per eV and atom and averaged over about 0.1 eV, is highest (0.57) at the upper end of that range. Within 1.5 eV of the Fermi level it is lowest (0.24) at −1.45 eV.", "The rest of the states lies in shells that aren't named, such as most elements' outer s, or in no orbital, as between the atoms. At the Fermi level it is so large that the named shells are a poor description. Most metals' empty p shells aren't projected on, so their neighbours' counts and shares take in part of that weight."]}, "run_times": {"this_property": ["Our DFT code, r²SCAN single point with density of states, 2 runs (20 atoms, 320 k-points, 2,025-point k-mesh for the density of states): 3.0 to 12 min each on 16 vCPUs.", "Of these, the runs added for the analysis of the shells (methods run: r²SCAN) used 47 vCPU-minutes.", "Of these, the runs added for the analysis of the Fermi level (methods run: r²SCAN) used 3.1 vCPU-hours.", "A calculation may also rest on runs that weren't added for it."]}}